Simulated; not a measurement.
{"formula": "NH4NaSO4·2H2O", "space_group": "P2_12_12_1", "property": "dielectric response", "method": {"name": "r²SCAN perturbation theory for the field, and r²SCAN+rVV10 finite displacements for the vibrations, at 0 K", "program": "dft"}, "notes": ["Harmonic stretches of bonds to H lie several per cent above the real ones.", "Any group that turns in the real crystal, and would add to the static permittivity, is held here in one orientation.", "The indices and the reflectance, at normal incidence, hold well below the gap and above the vibrations, and the polarisability is by Clausius and Mossotti's relation. A single permittivity is a mean over directions, and the single index and the reflectance follow from the mean electronic permittivity. The principal indices are listed lowest first, and the birefringence is their spread.", "Tensors have x along a and y in the plane of a and b, and a Born tensor is that of the atom at its site's listed position, with a row for each direction of the field. An element's sites are numbered in the structure's order.", "The listed frequencies are harmonic, at Γ and transverse, with each degenerate set given once. Stability away from Γ wasn't calculated.", "The static permittivity is for a cell that keeps its shape, so it leaves out any part from a piezoelectric strain.", "The remaining notes are on the crystal's structure and ground state.", "The gap in r²SCAN+rVV10 is typically 20 to 30% too narrow, by our tests."], "caution": "Some of these results are doubtful; see the notes after them.", "values": {"static_permittivity": 4.89, "electronic_permittivity": 2.16, "ionic_permittivity": 2.73, "refractive_index": 1.47, "principal_refractive_indices": [1.454, 1.477, 1.478], "birefringence": 0.024, "reflectance_below_the_gap": 0.036, "electronic_polarisability_Å3_per_formula_unit": 10.4, "static_permittivity_tensor": [[4.97, 0, 0], [0, 4.94, 0], [0, 0, 4.77]], "electronic_permittivity_tensor": [[2.11, 0, 0], [0, 2.18, 0], [0, 0, 2.18]], "born_charges_e": [{"site": "Na", "mean": 1.1, "tensor": [[1.06, -0.03, -0.01], [-0.08, 1.18, 0.03], [-0.08, 0.06, 1.07]]}, {"site": "N", "mean": -0.74, "tensor": [[-0.7, 0.07, -0.06], [0.03, -0.74, 0.07], [-0.01, -0.01, -0.77]]}, {"site": "H1", "mean": 0.51, "tensor": [[0.74, 0.44, -0.09], [0.35, 0.54, -0.07], [-0.05, -0.03, 0.25]]}, {"site": "H2", "mean": 0.54, "tensor": [[0.39, -0.03, 0.22], [-0.04, 0.31, -0.11], [0.13, -0.06, 0.91]]}, {"site": "H3", "mean": 0.51, "tensor": [[0.22, 0.01, 0.03], [0, 0.33, 0.17], [0.01, 0.34, 0.97]]}, {"site": "H4", "mean": 0.53, "tensor": [[0.28, -0.18, 0.14], [-0.1, 0.64, -0.41], [0.07, -0.45, 0.67]]}, {"site": "H5", "mean": 0.6, "tensor": [[0.35, 0.06, -0.02], [0.09, 1.13, -0.21], [-0.01, -0.11, 0.32]]}, {"site": "H6", "mean": 0.56, "tensor": [[0.31, 0.08, 0.03], [0.02, 0.57, 0.33], [-0.06, 0.39, 0.8]]}, {"site": "H7", "mean": 0.58, "tensor": [[0.61, -0.41, -0.03], [-0.35, 0.87, 0.05], [0.03, -0.03, 0.25]]}, {"site": "H8", "mean": 0.49, "tensor": [[0.64, 0.43, -0.02], [0.35, 0.59, -0.05], [-0.01, -0.01, 0.24]]}, {"site": "S", "mean": 3.32, "tensor": [[3.54, 0.03, 0.02], [0.15, 2.99, 0.17], [-0.14, -0.17, 3.44]]}, {"site": "O1", "mean": -1.54, "tensor": [[-1.95, 0.11, -0.61], [0.26, -1.21, 0.17], [-0.57, 0.07, -1.46]]}, {"site": "O2", "mean": -1.36, "tensor": [[-0.92, 0.01, 0], [-0.01, -1.98, -0.43], [0.05, -0.38, -1.17]]}, {"site": "O3", "mean": -1.44, "tensor": [[-0.93, 0.06, -0.08], [0.04, -1.61, 0.44], [-0.07, 0.57, -1.77]]}, {"site": "O4", "mean": -1.04, "tensor": [[-0.89, 0.01, -0.08], [0.03, -1.19, 0.17], [-0.06, 0.12, -1.05]]}, {"site": "O5", "mean": -1.56, "tensor": [[-1.8, -0.15, -0.63], [-0.12, -1.18, 0.04], [-0.67, 0.03, -1.7]]}, {"site": "O6", "mean": -1.05, "tensor": [[-0.95, 0.15, -0.02], [0.13, -1.21, -0.13], [0.06, -0.2, -0.99]]}], "infrared_active_frequencies_cm-1": [58, 60, 66, 68, 74, 80, 94, 103, 104, 108, 113, 115, 120, 123, 126, 129, 133, 136, 143, 143, 168, 170, 176, 177, 183, 185, 190, 192, 197, 202, 202, 206, 211, 212, 217, 221, 221, 227, 233, 234, 239, 240, 258, 262, 269, 281, 283, 306, 308, 328, 331, 336, 338, 339, 404, 406, 407, 440, 442, 443, 457, 461, 463, 481, 486, 489, 571, 584, 587, 599, 599, 600, 602, 603, 608, 621, 621, 622, 641, 646, 646, 661, 667, 667, 748, 751, 759, 761, 762, 766, 782, 789, 792, 975, 977, 978, 1050, 1052, 1056, 1099, 1123, 1139, 1156, 1161, 1162, 1447, 1449, 1450, 1482, 1493, 1497, 1512, 1512, 1514, 1663, 1672, 1675, 1683, 1695, 1703, 1726, 1726, 1729, 1750, 1753, 1754, 3206, 3206, 3207, 3224, 3232, 3234, 3258, 3258, 3259, 3275, 3280, 3286, 3425, 3426, 3428, 3441, 3448, 3461, 3490, 3506, 3507, 3558, 3567, 3595], "permittivity_that_each_adds": [0.0, 0.0, 0.01, 0.1, 0.05, 0.02, 0.01, 0.08, 0.13, 0.02, 0.04, 0.0, 0.0, 0.0, 0.01, 0.0, 0.0, 0.0, 0.0, 0.03, 0.03, 0.0, 0.05, 0.1, 0.04, 0.04, 0.1, 0.01, 0.08, 0.09, 0.01, 0.04, 0.28, 0.0, 0.03, 0.03, 0.06, 0.06, 0.19, 0.06, 0.21, 0.06, 0.0, 0.05, 0.0, 0.0, 0.0, 0.0, 0.01, 0.0, 0.0, 0.0, 0.0, 0.0, 0.0, 0.0, 0.0, 0.0, 0.0, 0.0, 0.0, 0.0, 0.0, 0.0, 0.0, 0.0, 0.01, 0.01, 0.02, 0.0, 0.01, 0.01, 0.01, 0.01, 0.01, 0.01, 0.0, 0.0, 0.04, 0.0, 0.0, 0.01, 0.0, 0.03, 0.0, 0.0, 0.0, 0.0, 0.0, 0.04, 0.01, 0.03, 0.0, 0.01, 0.0, 0.0, 0.0, 0.09, 0.0, 0.07, 0.0, 0.0, 0.05, 0.0, 0.0, 0.0, 0.0, 0.0, 0.01, 0.0, 0.0, 0.0, 0.0, 0.01, 0.0, 0.0, 0.0, 0.0, 0.0, 0.0, 0.0, 0.0, 0.0, 0.0, 0.0, 0.0, 0.0, 0.0, 0.0, 0.01, 0.0, 0.0, 0.0, 0.0, 0.01, 0.01, 0.0, 0.0, 0.0, 0.0, 0.02, 0.0, 0.0, 0.0, 0.01, 0.0, 0.0, 0.0, 0.01, 0.0], "other_optical_frequencies_cm-1": [35, 55, 73, 77, 88, 114, 118, 128, 174, 186, 197, 205, 216, 226, 243, 247, 280, 285, 335, 407, 439, 458, 489, 569, 601, 606, 618, 639, 660, 740, 765, 792, 977, 1049, 1102, 1158, 1451, 1485, 1513, 1666, 1685, 1729, 1755, 3208, 3225, 3245, 3268, 3426, 3445, 3491, 3557], "highest_polar_longitudinal_frequency_cm-1": 3597}, "measured": ["Measured: refractive index 1.452 (lecontite, at 589 nm, middle principal value).", "Measured: refractive index 1.44 (lecontite, at 589 nm, least principal value)."], "structure": {"cell": {"a": 6.193, "b": 8.011, "c": 12.637}, "sites": [["Na", "4a", 0.0813, 0.2315, 0.4873], ["N", "4a", 0.1362, 0.1451, 0.1568], ["H", "4a", -0.0011, 0.7203, 0.3418], ["H", "4a", 0.1267, 0.6001, 0.824], ["H", "4a", 0.1385, 0.077, 0.0876], ["H", "4a", 0.1407, 0.0665, 0.2215], ["H", "4a", 0.1601, 0.4724, 0.9133], ["H", "4a", 0.2066, 0.7675, 0.1981], ["H", "4a", 0.2324, 0.4066, 0.6527], ["H", "4a", 0.2339, 0.7746, 0.6578], ["S", "4a", 0.1235, 0.1071, 0.884], ["O", "4a", 0.0731, 0.5828, 0.6828], ["O", "4a", 0.1088, 0.2668, 0.9403], ["O", "4a", 0.1406, 0.9677, 0.9607], ["O", "4a", 0.1718, 0.592, 0.8977], ["O", "4a", 0.1833, 0.8939, 0.3133], ["O", "4a", 0.1955, 0.6985, 0.1347]], "relaxed_in": "r²SCAN+rVV10", "starting_structure": "a calculated one from the Materials Project"}, "ground_state": {"method": "r²SCAN+rVV10", "program": "dft", "energy_above_hull_meV_per_atom": 1, "magnetic_order": "none"}, "notes_on_the_results": {"notes": ["Of the 2.73 that the ions add to the mean permittivity, 0.28 comes from the vibration at 211 cm⁻¹ (kinetic energy 44% Na and 38% O). The lowest vibration that adds 0.1 or more is at 104 cm⁻¹ (80% O), and adds 0.13. The polar vibrations' mean frequency, weighted by what each adds and taken over inverse squares, is 165 cm⁻¹.", "The lowest optical vibration's kinetic energy is 59% O, 16% S and 15% Na, and the highest one's 94% H.", "The lowest vibration at Γ, at 35 cm⁻¹, is too near zero to tell whether the crystal would distort."], "on_the_method": {"known_error": "In our tests against measurements, in r²SCAN, electronic permittivities of main-group and closed-shell compounds were typically 4% too high (65 crystals), and static ones under 20 were 4% off (85, mostly measured at room temperature), but no tested crystal was molecular or hydrogen-bonded."}}, "run_times": {"this_property": ["r²SCAN+rVV10 finite-difference Γ-point phonons with their ground state (68 atoms, 18 k-points): 19 min on 16 vCPUs (Intel Xeon).", "r²SCAN DFPT permittivity and Born charges with their ground state (68 atoms, 18 k-points, further k-points of its own for the field's response): 41 s on 16 vCPUs (Intel Xeon).", "Together these used 5.2 vCPU-hours."]}}